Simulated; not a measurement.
{"formula": "Cs2HgSnCl6", "space_group": "Fm-3m", "property": "Mössbauer parameters", "of": {"nucleus": "119Sn"}, "method": {"name": "r²SCAN+rVV10", "program": "dft", "known_error": "In our tests its isomer shifts missed 27 measured ones by 0.12 mm/s on average, and its splittings were typically a quarter off, and too large for tin(II)."}, "notes": ["The parameters are for atoms at rest. Velocities are for the γ ray of 23.87 keV.", "The isomer shift is against CaSnO₃ or SnO₂, from the density at the nucleus by a straight line that is fitted to the measured shifts of 27 sites. How well it ranks similar crystals hasn't been tested.", "The values leave out spin–orbit coupling."], "caution": "The crystal's structure or ground state is in some doubt; see the notes after the results.", "values": {"sites": {"Sn": {"isomer_shift_mm_per_s": 4.05, "quadrupole_splitting_mm_per_s": 0}}}, "structure": {"cell": {"a": 10.781}, "sites": [["Cs", "8c", 0.25, 0.25, 0.25], ["Hg", "4a", 0, 0, 0], ["Sn", "4b", 0.5, 0.5, 0.5], ["Cl", "24e", 0.2466, 0, 0]], "relaxed_in": "r²SCAN+rVV10", "starting_structure": "a calculated one from the Alexandria database"}, "ground_state": {"method": "r²SCAN+rVV10", "program": "dft", "energy_above_hull_meV_per_atom": 88, "magnetic_order": "none"}, "notes_on_the_results": {"notes": ["By Löwdin's projections, Sn's valence shell holds 1.86 s and 1.39 p electrons. These counts move charge from anions to cations, so they compare only between sites with like neighbours, and to about 0.03 electron. In a few test crystals an s electron was worth about +3.6 mm/s of shift, and a p electron −0.4.", "The remaining notes are on the crystal's structure and ground state.", "At its size, the gap in r²SCAN+rVV10 is typically 20 to 40% too narrow, by our tests, and can be under half the real one."]}, "run_times": {"this_property": ["r²SCAN+rVV10 single point with electric field gradients (10 atoms, 5×5×5 k-mesh): 13 s on 4 vCPUs (Intel Xeon).", "r²SCAN+rVV10 single point (10 atoms, 5×5×5 k-mesh): 17 s on 4 vCPUs (Intel Xeon).", "Together these used 2.0 vCPU-minutes."]}}